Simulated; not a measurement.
{"formula": "PtP2", "space_group": "Pa-3", "property": "surface energy and band edges", "of": {"face": "(1 0 0)", "termination": "P, with Pt at 0.63 Å beneath it as cut"}, "method": {"name": "r²SCAN on a slab, with HSE06 for the band edges that are marked so", "program": "dft", "known_error": "In our tests on ten faces, ionisation energies were on average 0.4 eV off in HSE06 and 0.8 in r²SCAN, and up to 1.1 and 1.7 too low (MgO), and seven faces' affinities 0.3 and 0.4 eV off on average, and up to 0.9 and 1.2; the surface energy is untested."}, "notes": ["The band edges are the crystal's own, and leave out the face's states in the gap.", "The cut breaks 12.2 Pt–P (2.40 Å) bonds per nm², for the two new faces together.", "The slab is bare and stoichiometric. A learned potential (PET-OMat) chose its cut and starting positions, from which r²SCAN relaxed it, with its middle held. A reconstruction may have been missed.", "The values leave out spin–orbit coupling.", "The remaining notes are on the crystal's structure and ground state.", "The gap in r²SCAN is typically 20 to 30% too narrow, by our tests."], "caution": "Some of these results are doubtful; see the notes after them.", "structure": {"cell": {"a": 5.725}, "sites": [["Pt", "4a", 0, 0, 0], ["P", "8c", 0.39, 0.39, 0.39]], "relaxed_in": "r²SCAN", "starting_structure": "a measured one from the Crystallography Open Database", "slab": {"atoms": 36, "thickness_A": 17.2, "surface_cell": {"a": 5.73, "b": 5.73, "gamma": 90.0}}}, "values": {"surface_energy_J_per_m2": 1.63, "ionisation_energy_eV": 5.79, "electron_affinity_eV": 4.47, "ionisation_energy_hse06_eV": 5.99, "electron_affinity_hse06_eV": 4.3, "gap_at_face_eV": 0.19, "filled_surface_states_above_valence_top_eV": 0.36, "empty_surface_states_below_conduction_bottom_eV": 0.77, "tensile_surface_stress_averaged_over_directions_N_per_m": -0.7, "outer_atoms_move_out_from_slab_middle_A": {"P": -0.07}}, "ground_state": {"method": "r²SCAN", "program": "dft", "energy_above_hull_meV_per_atom": 0, "magnetic_order": "none"}, "notes_on_the_results": {"notes": ["The surface stress isn't converged with thickness: a thinner slab gives -0.5 N/m.", "The final run, on a finer mesh than the relaxation's, leaves forces of up to 0.08 eV/Å, so the moves are rough.", "The remaining notes are on the crystal's structure and ground state.", "Learned potentials relaxed some other structures of this formula and put them higher, and DFT didn't calculate them, so one may still be lower."]}, "run_times": {"this_property": ["The learned potential PET-OMat, first guess at the structure, which DFT may not use (12 atoms): 9 s on 4 vCPUs (Intel Xeon).", "The learned potential PET-OMat, screening and relaxations of candidate slabs, 3 runs (at most 128 atoms): from 1.8 min (1 face) to 4.2 min (8 faces) on 16 vCPUs (AMD EPYC), summing to 8.2 min.", "r²SCAN relaxation in a fixed cell, 7 runs (cell with vacuum): from 14 s (48 atoms, 4 k-points, 6 steps) to 48 s (60 atoms, 12 k-points, 5 steps) on 16 vCPUs (AMD EPYC), summing to 3.0 min.", "r²SCAN single point, 8 runs: from 12 s (12 atoms, 150 k-points) to 83 s (12 atoms, 980 k-points) on 4 vCPUs (AMD EPYC), summing to 4.3 min.", "r²SCAN single point, 11 runs: from 10 s (48 atoms, 9 k-points, cell with vacuum) to 8.9 min (144 atoms, 28 k-points, cell with vacuum) on 16 vCPUs (AMD EPYC), summing to 17 min.", "r²SCAN single point with band energies, 2 runs (cell with vacuum): 67 s (36 atoms, 25 k-points, bands at 28 k-points) and 1.8 min (60 atoms, 20 k-points, bands at 22 k-points) on 16 vCPUs (AMD EPYC).", "r²SCAN single point with band energies, 2 runs (12 atoms, bands at 1 k-point): 8 s (5×5×5 k-mesh) and 8 s (54 k-points) on 4 vCPUs (AMD EPYC).", "HSE06 single point with band energies (12 atoms, 5×5×5 k-mesh, bands at 4 k-points): 19 s on 16 vCPUs (AMD EPYC).", "HSE06 single point, 3 runs (cell with vacuum): from 1.9 min (24 atoms, 9 k-points) to 13 min (48 atoms, 9 k-points) on 16 vCPUs (AMD EPYC), summing to 21 min.", "Together these used 14 vCPU-hours.", "These runs were for 5 cuts of its faces together."]}}